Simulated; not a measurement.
{"formula": "InSe", "space_group": "R3m", "property": "relaxed structure and ground state", "method": {"name": "SCAN", "program": "VASP 6.6.1", "in_general": "The crystal is relaxed with density functional theory in VASP, a plane-wave PAW code, using SCAN, a meta-GGA functional, with spin. DFT starts from a learned potential's guess (PET-MAD or PET-OMat) where that lies near the starting structure, and from the starting structure too where the guess goes far. A few collinear magnetic orders are tried wherever a moment survives, and the relaxation keeps the starting symmetry unless such an order lowers it. All this is at 0 K, for perfectly ordered crystals, without zero-point energy, spin–orbit coupling, a Hubbard U or long-range dispersion forces. VASP gives the energies, forces and stresses, and our own optimiser moves the atoms and the cell, with the stress corrected for the finite cutoff."}, "structure": {"cell": {"a": 4.034, "c": 25.751}, "sites": [["In", "3a", 0, 0, 0], ["In", "3a", 0, 0, 0.1076], ["Se", "3a", 0, 0, 0.2843], ["Se", "3a", 0, 0, 0.49]], "relaxed_in": "SCAN", "starting_structure": "a calculated one from the Materials Project", "before_relaxation": {"space_group": "R3m", "cell": {"a": 4.047, "c": 25.826}, "sites": [["In", "3a", 0, 0, 0], ["In", "3a", 0, 0, 0.1085], ["Se", "3a", 0, 0, 0.2845], ["Se", "3a", 0, 0, 0.4906]]}}, "values": {"volume_Å3_per_atom": 30.24, "density_g_per_cm3": 5.32, "formation_energy_eV_per_atom": -0.631, "band_gap_eV": 0.76, "least_direct_gap_eV": 0.76, "magnetic_order": "none"}, "notes_on_the_results": {"notes": ["Relaxed InSe: space group R3m, 4 atoms in the primitive cell, 30.24 Å³ per atom, 5.32 g/cm³", "Neighbours: In1 has 3 Se at 2.65 Å and 1 In at 2.77 Å [InSe₃, with angles of 99°]. In2 has 3 Se at 2.65 Å and 1 In at 2.77 Å [InSe₃, with angles of 99°]. Se1 has 3 In at 2.65 Å. Se2 has 3 In at 2.65 Å.", "The strongest bonds, judged by their lengths, form layers, and the shortest contact between those is Se–Se at 4.03 Å.", "Formation energy: −0.631 eV per atom, from tetragonal In (space group I4/mmm) and trigonal Se (space group P3_121).", "Magnetism: no moments survive from a start with parallel spins.", "Band gap (SCAN): 0.76 eV, direct, at the zone-boundary point k = (0, 0, 1.5). Here k is in the reciprocal axes of the conventional cell."]}, "run_times": {"this_calculation": ["VASP, SCAN single point (4 atoms, 49 k-points, spin-polarised, light settings): 51 s on 4 vCPUs (AMD EPYC).", "The learned potential PET-OMat, finite-difference Hessian to precondition DFT's relaxation, 2 runs (4 atoms): 8 to 10 s each on 4 vCPUs (Intel Xeon).", "VASP, SCAN relaxation, 2 runs (4 atoms): 3.5 min (49 k-points, 4 steps) and 5.8 min (200 k-points, 3 steps) on 4 vCPUs (AMD EPYC).", "VASP, SCAN single point with band energies (4 atoms, 200 k-points, bands at 166 k-points): 4.5 min on 4 vCPUs (AMD EPYC).", "Together these used 60 vCPU-minutes."]}}